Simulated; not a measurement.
{"formula": "Na3ReO5", "space_group": "P3_121", "property": "effective masses", "method": {"name": "r²SCAN without spin–orbit coupling or phonons, as the bare bands' conductivity masses, averaged over each edge's carriers at 300 K", "program": "The DFT code and BoltzTraP2 26.3.1"}, "notes": ["A carrier's mass is the harmonic mean over directions.", "The distance to the next band is the least at one k-point, among the states within 0.1 eV of the edge.", "Spin–orbit coupling on its heavy atoms can change the masses markedly.", "Values are capped at 50 mₑ. A heavier mass is only rough, and the interpolation's noise can make it far too light.", "Coordinates of k are in the reciprocal axes of the conventional cell.", "The remaining notes are on the crystal's structure and ground state.", "A measured crystal that otherwise matches it is reported with a distortion to a lower symmetry, which the calculated one lacks.", "The gap in r²SCAN is typically 20 to 30% too narrow, by our tests."], "caution": "Some of these results are doubtful; see the notes after them.", "structure": {"cell": {"a": 5.492, "c": 13.563}, "sites": [["Na", "3a", 0.2772, 0, "1/3"], ["Na", "6c", 0.0755, 0.3771, 0.9175], ["Re", "3b", 0.3773, 0, "5/6"], ["O", "3b", 0.7003, 0, "5/6"], ["O", "6c", 0.1605, 0.8372, 0.9405], ["O", "6c", 0.1675, 0.6609, 0.7705]], "relaxed_in": "r²SCAN", "starting_structure": "a measured one from the Crystallography Open Database"}, "values": {"electron_mass_mₑ": 9.7, "electron_masses_by_direction_mₑ": {"in the ab plane": 7.6, "along c": 23}, "electron_density_of_states_mass_mₑ": 11, "effective_density_of_conduction_states_at_300_K_per_cm3": 9.3e+20, "conduction_bottom_at": "M", "distance_to_the_next_conduction_band_eV": 0.02, "hole_mass_mₑ": 27, "hole_masses_by_direction_mₑ": {"in the ab plane": "over 50", "along c": 9.8}, "hole_density_of_states_mass_mₑ": 27, "effective_density_of_valence_states_at_300_K_per_cm3": 3.6e+21, "valence_top_at": "near k = (0.03, 0.25, 0.44)", "distance_to_the_next_valence_band_eV": 0.0}, "ground_state": {"method": "r²SCAN", "program": "dft", "energy_above_hull_meV_per_atom": 0, "magnetic_order": "none"}, "notes_on_the_results": {"notes": ["Holes, whose edge lies at a point near k = (0.03, 0.25, 0.44): 190 mₑ in the ab plane and 9.82 along c, with a harmonic mean of 26.7. Their density-of-states mass, with all bands and valleys, is 27.4 mₑ. At the edge's own wavevector, the next band lies 0.11 eV lower. Among the states within 0.1 eV of the edge, that vertical distance falls to zero.", "HSE06 puts the valence top at A, so the holes' masses may differ from these.", "The remaining notes are on the crystal's structure and ground state.", "The crystal's relaxation began in space group P3_1 with 27 atoms in the primitive cell, and ended within 0.03 Å of the higher symmetry of space group P3_121."], "on_the_method": {"known_error": "We have no test on bands as narrow as its electrons' and holes', whose masses depend strongly on the functional, and whose real carriers often hop as small polarons."}}, "run_times": {"this_property": ["r²SCAN single point with band energies, 5 runs (27 atoms, 36 k-points): from 15 s (bands at 26 k-points) to 1.7 min (bands at 320 k-points) on 16 vCPUs (AMD EPYC), summing to 4.2 min.", "r²SCAN single point with band energies (27 atoms, 36 k-points, bands at 1 k-point): 19 s on 4 vCPUs (AMD EPYC).", "BoltzTraP2, band interpolation and Boltzmann transport (27 atoms, 9 bands, 277 irreducible k-points): 5 s on 4 vCPUs (AMD EPYC).", "Together these used 69 vCPU-minutes."]}}